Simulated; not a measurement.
{"formula": "Mg2MnTiN4", "space_group": "P2/m", "property": "orbital make-up of the electronic states", "method": {"name": "r²SCAN, with Löwdin's projections of the states", "program": "our DFT code", "known_error": "In our tests on 61 crystals, our DFT code and VASP agreed within 0.05 eV on a centre and 1 point on a share nine times in ten, but another choice of orbitals often changes a share by 10 to 60% of itself, and typically moves a centre by 0.1 eV, or by 0.3 for an early metal's d and 0.7 for a metal's p."}, "notes": ["Our DFT code projects the states on free atoms' orbitals, made orthogonal by Löwdin's method, and our own script averages over energy, so counts and shares are approximate.", "A shell's centre is the mean energy of the middle 80% of its filled states, over all its element's atoms, and its marks are the means around their 10% and 90% points. Its count includes its share of the bonds, so a formally empty shell has one too.", "What a shell has below the lowest energy that is counted, as in the 2s bands of N, O and F, is left out, so its count can be short.", "Energies are from the valence-band top, and states are counted down to −12 eV. A shell may have gaps between its marks, so its centre is a mean and needn't be a level. Weight in a distant band can pull a mark far out, and the centre too.", "The shares of the highest filled and the lowest empty state are means over any states that are degenerate with them. Those within 0.3 eV can differ, since a flatter band nearby can outweigh that state.", "The rest of the states lies in shells that aren't named, such as most elements' outer s, or in no orbital, as between the atoms. Most metals' empty p shells aren't projected on, so their neighbours' counts and shares take in part of that weight.", "The remaining notes are on the crystal's structure and ground state.", "r²SCAN can choose the wrong magnetic order, or give one to a crystal that really has none."], "caution": "The crystal's structure or ground state is in some doubt; see the notes after the results.", "values": {"filled_shells": {"Mn 3d": {"electrons_per_atom": 5.0, "centre_eV": -3.63, "lower_mark_eV": -5.7, "upper_mark_eV": -1.4}, "Ti 3d": {"electrons_per_atom": 2.2, "centre_eV": -3.66, "lower_mark_eV": -5.7, "upper_mark_eV": -1.8}, "N 2p": {"electrons_per_atom": 4.5, "centre_eV": -3.25, "lower_mark_eV": -5.6, "upper_mark_eV": -1.1}}, "shares_within_0.3_eV_of_the_valence_band_top_percent": {"N 2p": 92, "Mn 3d": 4, "Ti 3d": 2, "the rest": 2}, "shares_within_0.3_eV_of_the_conduction_band_bottom_percent": {"Mn 3d": 62, "Ti 3d": 21, "N 2p": 11, "the rest": 7}, "shares_of_the_highest_filled_state_percent": {"N 2p": 98, "the rest": 2}, "shares_of_the_lowest_empty_state_percent": {"Mn 3d": 62, "Ti 3d": 24, "N 2p": 7, "the rest": 8}}, "structure": {"cell": {"a": 5.114, "b": 2.974, "c": 5.246, "beta": 109.13}, "sites": [["Mg", "1a", 0, 0, 0], ["Mg", "1e", 0.5, 0.5, 0], ["Mn", "1f", 0, 0.5, 0.5], ["Ti", "1g", 0.5, 0, 0.5], ["N", "2m", 0.2368, 0, 0.7261], ["N", "2n", 0.2538, 0.5, 0.2706]], "relaxed_in": "r²SCAN", "starting_structure": "a calculated one from the Alexandria database"}, "ground_state": {"method": "r²SCAN", "program": "our DFT code", "energy_above_hull_meV_per_atom": 22, "magnetic_order": "antiferromagnetic"}, "notes_on_the_results": {"notes": ["The remaining notes are on the crystal's structure and ground state.", "Without a U, the gap in r²SCAN of a compound with moments on an open d shell can be several times too narrow."]}, "run_times": {"this_property": ["Our DFT code, r²SCAN single point with density of states (16 atoms, 200 k-points, 1,197-point k-mesh for the density of states, spin-polarised): 48 s on 16 vCPUs (AMD EPYC)."]}}